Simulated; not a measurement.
{"material": "amorphous Si₉₄B₆ oxynitride with 82% N", "family": "silicate glasses and oxynitrides", "design": {"base": "Si", "second": "B", "second_percent": 6, "third": null, "third_percent": 0, "fourth": null, "fourth_percent": 0, "nitrogen": 82}, "nominal_atomic_percent": {"B": 2.5, "N": 47.79, "O": 10.49, "Si": 39.21}, "method": "One cell of this glass, which learned potentials quenched from the melt and DFT then relaxed. One cell's values scatter about the glass's. Springs kept the hot anions from pairing. So fast a quench leaves more disorder than a real glass has, and the composition may really crystallise or unmix. VASP then calculated the cells in r²SCAN+rVV10 at one k-point, without spin. A cell counts as relaxed if no force is over 0.15 eV/Å. A learned potential proposes how the ions follow a strain or a field, and directions in which it slides are pinned. That can leave one cell's modulus a fifth too high. The moduli are Voigt's averages, an upper bound. Neighbours are counted within 1.32 times the cation's usual distance to its three nearest anions, and their means are over the cations. The mean bond length averages each kind of bond's median. The formation energy is from the elements' crystals and molecules, whose runs had their own cutoff and k-meshes, with no correction. The electrons' responses are plain r²SCAN's. The spectrum is of independent electrons on a finer mesh, with the empty bands raised by HSE06's shift. Tauc's line is fitted where α is 30,000 to 200,000 per cm, and no gap is given where it ends well below the cells' lowest transitions. The index is at 633 nm, from ε∞ in a finite field, with that spectrum's dispersion.", "check_against_measurements": {"summary": "Against measurements on dense films and bulk glasses of oxides and oxynitrides, this method's mean error, and its root-mean-square error in a change, were: density 1% low and 5% (45 cases); Young's modulus 18% low and 21% (29 cases); index 1% high and 3% (34 cases); dielectric constant κ 3% low and 37% (76 cases); Tauc gap 13% low and 23% (31 cases, and 1 with no value). Over amorphous materials of all sorts, they were 1% high and 2% for 50 bond lengths, and 1% high and 13% for 53 coordination numbers. No formation energy or thermal conductivity was compared.", "properties": {"density": {"bar": "met", "least_change_taken_as_resolved": "12%"}, "Young's modulus": {"bar": "missed, with an error in a change of 21% (23% among films), against a bar of 11% and 64% for predicting no change", "least_change_taken_as_resolved": "26%"}, "refractive index": {"bar": "missed, with an error in a change of 4.1% among films, against a bar of 3.5% and 19% for predicting no change", "least_change_taken_as_resolved": "7%"}, "dielectric constant κ": {"bar": "missed, with an error in a change of 37% (45% among films), against a bar of 15% and 90% for predicting no change", "least_change_taken_as_resolved": "45%"}, "Tauc gap": {"bar": "missed, with an error in a change of 23%, against a bar of 9% and 39% for predicting no change", "least_change_taken_as_resolved": "26%"}, "mean bond length": {"bar": "missed, with an error in a change of 2.7% among films, against a bar of 2% and 22% for predicting no change", "least_change_taken_as_resolved": "4%"}, "mean coordination number": {"bar": "missed, with an error in a change of 13% (15% among films), against a bar of 10% and 69% for predicting no change", "least_change_taken_as_resolved": "17%"}}}, "atoms_in_the_cell": {"B": 2, "N": 48, "O": 11, "Si": 40}, "density_g_per_cm3": 2.997, "youngs_modulus_gpa": 216.534, "mean_coordination": 4.0, "mean_bond_length_angstrom": 1.713, "formation_energy_ev_per_atom": -1.339, "static_dielectric_constant": 8.082, "refractive_index": 1.959, "tauc_gap_ev": 4.708, "bulk_modulus_gpa": 155.022, "shear_modulus_gpa": 85.438, "electronic_dielectric_constant": 3.741, "hse06_gap_between_levels_at_gamma_ev": 4.805, "failures": [], "structure_from_the_learned_potential": {"cubic_cell_side_angstrom": 10.347, "positions_angstrom": {"B": [[3.775, 7.258, 1.569], [1.424, 8.439, 1.963]], "N": [[3.767, 0.773, 8.119], [5.396, 0.404, 0.303], [6.658, 6.941, 3.515], [1.866, 4.1, 5.252], [1.207, 1.33, 3.784], [4.036, 5.807, 1.717], [4.269, 8.162, 4.004], [6.294, 9.699, 8.149], [4.039, 2.853, 3.686], [1.392, 7.832, 8.879], [2.756, 7.989, 6.36], [9.702, 5.345, 4.518], [6.674, 9.601, 2.715], [7.663, 2.81, 7.118], [6.636, 3.992, 4.718], [9.19, 6.881, 9.718], [6.82, 1.207, 4.871], [6.697, 5.986, 0.726], [9.945, 4.255, 6.976], [9.052, 2.723, 4.554], [9.261, 0.758, 6.565], [7.95, 9.2, 0.175], [4.36, 5.412, 5.165], [5.952, 2.273, 9.119], [1.633, 9.088, 3.202], [2.799, 9.899, 0.05], [0.08, 6.808, 6.788], [5.584, 7.429, 6.192], [8.416, 4.671, 2.41], [7.691, 6.071, 6.036], [9.054, 8.772, 7.893], [4.74, 8.311, 1.423], [1.567, 1.902, 6.845], [1.896, 6.658, 4.531], [3.733, 0.276, 2.631], [3.263, 0.381, 5.08], [9.959, 2.366, 8.767], [2.348, 7.405, 1.559], [7.529, 1.552, 1.248], [7.755, 4.492, 8.942], [0.312, 9.113, 5.47], [0.376, 8.821, 0.939], [4.37, 2.677, 6.123], [1.022, 0.125, 8.774], [1.079, 4.922, 2.458], [7.867, 8.967, 5.228], [2.21, 2.331, 10.201], [9.269, 0.237, 3.525]], "O": [[1.8, 4.001, 8.306], [3.12, 5.947, 7.901], [5.6, 3.498, 1.24], [8.794, 7.305, 2.005], [4.22, 8.092, 8.601], [10.247, 4.202, 0.136], [2.108, 5.262, 10.332], [4.538, 4.726, 9.644], [10.042, 2.621, 2.036], [5.67, 4.683, 7.329], [6.845, 7.361, 8.701]], "Si": [[3.02, 4.879, 9.076], [2.499, 0.924, 9.353], [7.61, 6.199, 2.225], [7.616, 10.215, 4.005], [6.491, 3.539, 8.109], [3.65, 6.996, 5.157], [0.512, 10.056, 4.033], [9.216, 8.106, 0.684], [6.018, 5.259, 5.839], [1.039, 5.252, 4.163], [9.98, 4.193, 1.736], [4.087, 9.921, 1.121], [7.663, 8.946, 8.868], [10.138, 7.465, 8.339], [8.908, 3.509, 8.079], [1.186, 3.583, 6.729], [6.201, 2.181, 0.506], [5.589, 8.111, 7.738], [3.576, 3.883, 5.06], [5.218, 5.005, 0.784], [5.595, 2.499, 4.729], [5.624, 8.223, 2.912], [2.978, 1.475, 3.647], [1.334, 9.215, 9.897], [3.265, 1.333, 6.529], [9.956, 1.833, 3.415], [0.227, 1.144, 7.689], [2.282, 5.695, 1.524], [9.368, 5.649, 6.125], [5.337, 0.666, 8.833], [1.188, 7.663, 5.718], [0.856, 3.109, 9.693], [8.33, 4.188, 4.082], [3.261, 9.499, 3.871], [8.169, 1.887, 5.811], [7.056, 7.459, 5.225], [7.035, 10.327, 1.161], [2.821, 7.535, 7.969], [9.171, 9.423, 6.288], [7.646, 6.05, 9.605]]}}, "structure_relaxed_by_dft": {"cubic_cell_side_angstrom": 10.337, "positions_angstrom": {"B": [[3.767, 7.246, 1.57], [1.418, 8.424, 1.962]], "N": [[3.764, 0.775, 8.11], [5.393, 0.404, 0.297], [6.648, 6.931, 3.516], [1.86, 4.095, 5.238], [1.212, 1.335, 3.765], [4.026, 5.791, 1.729], [4.275, 8.157, 4.009], [6.289, 9.688, 8.13], [4.041, 2.852, 3.683], [1.391, 7.819, 8.873], [2.758, 7.985, 6.356], [9.693, 5.335, 4.516], [6.673, 9.588, 2.71], [7.655, 2.804, 7.12], [6.631, 3.99, 4.717], [9.173, 6.876, 9.713], [6.809, 1.211, 4.858], [6.678, 5.983, 0.731], [9.932, 4.249, 6.97], [9.043, 2.72, 4.549], [9.246, 0.757, 6.572], [7.939, 9.195, 0.171], [4.357, 5.409, 5.159], [5.94, 2.274, 9.116], [1.625, 9.073, 3.199], [2.801, 9.89, 0.051], [0.082, 6.799, 6.782], [5.572, 7.407, 6.188], [8.409, 4.671, 2.405], [7.682, 6.064, 6.028], [9.044, 8.753, 7.878], [4.739, 8.291, 1.418], [1.568, 1.9, 6.831], [1.899, 6.653, 4.526], [3.73, 0.267, 2.628], [3.269, 0.393, 5.072], [9.957, 2.36, 8.764], [2.34, 7.396, 1.555], [7.523, 1.558, 1.269], [7.745, 4.494, 8.934], [0.31, 9.104, 5.462], [0.369, 8.818, 0.94], [4.365, 2.685, 6.118], [1.032, 0.119, 8.762], [1.074, 4.915, 2.447], [7.854, 8.96, 5.225], [2.215, 2.337, 10.196], [9.262, 0.243, 3.532]], "O": [[1.801, 3.99, 8.29], [3.119, 5.94, 7.881], [5.581, 3.482, 1.243], [8.782, 7.3, 2.007], [4.222, 8.068, 8.609], [10.234, 4.211, 0.126], [2.108, 5.259, 10.307], [4.538, 4.719, 9.632], [10.026, 2.619, 2.027], [5.662, 4.682, 7.327], [6.834, 7.347, 8.693]], "Si": [[3.022, 4.871, 9.056], [2.5, 0.927, 9.351], [7.597, 6.194, 2.226], [7.606, 10.208, 4.002], [6.483, 3.537, 8.106], [3.652, 6.989, 5.159], [0.517, 10.05, 4.027], [9.204, 8.101, 0.685], [6.006, 5.262, 5.837], [1.036, 5.252, 4.152], [9.965, 4.192, 1.726], [4.09, 9.902, 1.121], [7.661, 8.942, 8.855], [10.129, 7.451, 8.332], [8.901, 3.504, 8.081], [1.176, 3.578, 6.713], [6.197, 2.171, 0.509], [5.579, 8.101, 7.73], [3.566, 3.888, 5.05], [5.207, 4.993, 0.793], [5.593, 2.503, 4.722], [5.618, 8.213, 2.906], [2.984, 1.48, 3.627], [1.337, 9.203, 9.891], [3.261, 1.341, 6.525], [9.951, 1.836, 3.411], [0.229, 1.14, 7.683], [2.277, 5.692, 1.512], [9.358, 5.644, 6.122], [5.335, 0.665, 8.822], [1.189, 7.657, 5.712], [0.859, 3.11, 9.688], [8.318, 4.181, 4.073], [3.254, 9.483, 3.875], [8.162, 1.889, 5.808], [7.047, 7.454, 5.218], [7.038, 10.321, 1.165], [2.819, 7.529, 7.964], [9.161, 9.413, 6.282], [7.631, 6.046, 9.604]]}}, "run_times": ["melt and quench on the learned potential PET-MAD-S 1.6, 6 runs (96 to 103 atoms): 3,073 to 3,373 s each on 4 vCPUs (Intel Xeon).", "r²SCAN+rVV10 relaxation in VASP, 6 runs (96 to 103 atoms): 195 to 300 s each on 16 vCPUs (AMD EPYC, Intel Xeon).", "r²SCAN response to a field in VASP, 4 runs (96 to 103 atoms): 607 to 1,032 s each on 16 vCPUs (AMD EPYC).", "r²SCAN+rVV10 force constants in VASP, 4 runs (96 to 103 atoms): 347 to 510 s each on 16 vCPUs (AMD EPYC, Intel Xeon).", "r²SCAN+rVV10 elastic constants in VASP, 6 runs (96 to 103 atoms): 459 to 872 s each on 16 vCPUs (AMD EPYC, Intel Xeon).", "HSE06 levels in VASP, 4 runs (96 to 103 atoms): 91 to 118 s each on 16 vCPUs (AMD EPYC, Intel Xeon).", "r²SCAN optical spectrum in VASP, 4 runs (96 to 103 atoms): 324 to 486 s each on 16 vCPUs (AMD EPYC, Intel Xeon)."]}